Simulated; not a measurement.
{"formula": "LiMn2(PO4)2", "space_group": "P2_1", "property": "refractive index and optical absorption", "method": {"name": "r²SCAN+U by independent particles, moved to HSE06's gap, without excitons, local fields, phonons or spin–orbit coupling", "program": "dft", "known_error": "We have no test on magnets, and in our tests on 54 other crystals with direct gaps over 1.2 eV, it missed the refractive index measured below the gap by 3% on average."}, "notes": ["HSE06 can hold up moments and open a false gap in a compound that is really a metal, as many with one d electron or a mixed valence are.", "The onsets share the error of HSE06's gap. In our tests on 44 magnetic insulators of 3d metals, HSE06 missed the measured gap, mostly an edge of absorption, by 0.7 eV on average, and was usually too wide.", "The remaining notes are on the crystal's structure and ground state.", "In our tests on oxides, the gap in r²SCAN with a U missed measured ones by 0.5 eV on average, and was about as often too wide as too narrow.", "r²SCAN+U can choose the wrong magnetic order, or give one to a crystal that really has none."], "caution": "Some of these results are doubtful; see the notes after them.", "values": {"refractive_index_at_long_wavelengths": 2.37, "electronic_permittivity": 5.73, "refractive_index_at_589_nm": 0.98, "refractive_index_at_589_nm_by_polarisation": {"at 4° from c": 0.21, "along b": 0.92, "nearly perpendicular to the bc plane": 1.8}, "birefringence_at_long_wavelengths": 0.792, "birefringence_at_589_nm": 1.591, "abbe_number": null, "onset_of_direct_absorption_at_1_per_μm_eV": 1.17, "onset_above_band_gap_eV": 0.28, "onset_of_direct_absorption_at_10_per_μm_eV": 1.19, "direct_absorption_at_589_nm_per_μm": 3.5, "efficiency_of_an_ideal_solar_cell_0.5_μm_thick_by_direct_absorption_percent": 22.0}, "structure": {"cell": {"a": 4.821, "b": 10.015, "c": 6.053, "beta": 90.38}, "sites": [["Li", "2a", 0.2466, 0, 0.2123], ["Mn", "2a", 0.211, 0.7101, 0.0045], ["Mn", "2a", 0.3084, 0.2761, 0.4955], ["P", "2a", 0.1621, 0.5892, 0.502], ["P", "2a", 0.3284, 0.3948, 0.9958], ["O", "2a", 0.0148, 0.388, 0.9818], ["O", "2a", 0.0118, 0.6461, 0.7083], ["O", "2a", 0.0257, 0.6642, 0.3092], ["O", "2a", 0.0968, 0.4383, 0.4936], ["O", "2a", 0.4399, 0.537, 1.0007], ["O", "2a", 0.4498, 0.3117, 0.191], ["O", "2a", 0.474, 0.3269, 0.7915], ["O", "2a", 0.4781, 0.6099, 0.5147]], "relaxed_in": "r²SCAN+U (U = 1.7 eV on Mn)", "starting_structure": "a calculated one from the Materials Project"}, "ground_state": {"method": "r²SCAN+U", "program": "dft", "energy_above_hull_meV_per_atom": 15, "magnetic_order": "antiferromagnetic"}, "notes_on_the_results": {"notes": ["Every transition is moved up by 0.86 eV, which makes the least direct gap 1.17 eV, as in HSE06. The band gap in HSE06 is 0.88 eV, and without phonons nothing is absorbed between the two.", "The transition across r²SCAN+U's least direct gap is weak: its Kane energy 2|p|²/m is 0.12 eV, as a mean over polarisations. That is summed over the 2 transitions within about 0.03 eV of the lowest. No transition at that point up to 3.0 eV higher has a mean Kane energy of 1 eV. But absorption is strong just above that gap, so the transition across the least direct gap doesn't describe the edge.", "The polarisations' onsets lie close together: their spread, from where one reaches 1 per μm to where all do, is 0.03 eV.", "Up to 8 eV, the mean ε₂, smoothed by 0.1 eV, has peaks of 13 at 1.4 eV and 1.0 at 3.5 eV.", "Light of 589 nm lies above the direct gap, so the index there is the real part of a complex one, which we haven't tested and which can change fast with the wavelength. The mean index rises by 0.7993 from 656 to 486 nm, for an Abbe number of 0.0, which doesn't count, since the crystal absorbs at or near those wavelengths.", "The mean indices, the absorption, its onsets and the efficiency are from n and k averaged over the three principal polarisations, whose permittivities are the eigenvalues of the complex tensor. The electronic permittivity is the mean of those eigenvalues in the static limit, and so needn't be the mean index squared. At 589 nm the three polarisations have indices of 0.21, 0.92 and 1.80, and coefficients 4πk/λ of 6.8, 2.9 and 0.77 per μm. Where the polarisations differ much, a real film or powder can be far from their mean, depending on its grains' size and orientation. Strong transitions at lower photon energies push at least one polarisation's ε₁ near or below zero there. Local fields and those transitions' lifetimes would move and weaken that resonance, so the values at this wavelength are only rough.", "Sunlight (AM1.5G) offers 52.1 mA/cm² above the band gap of 0.88 eV, of which a film 500 nm thick on a mirror, with no reflection at its front, absorbs 40.7 by direct transitions. With only the radiative loss of a perfect absorber with that gap, a film's efficiency would be 22.0%. That is as uncertain as the absorption near the edge.", "The shift exceeds the gap that it corrects, so the strength of the absorption near the edge is uncertain. Where that absorption is strong, the index is uncertain too, even at long wavelengths. In a magnet one shift for all transitions is crude, and those within an ion's own shell, which colour many such crystals, are missing."]}, "run_times": {"this_property": ["HSE06 single point with band energies, 2 runs (52 atoms, 12 k-points, bands at 8 k-points, spin-polarised): 84 s to 3.5 min each on 32 vCPUs.", "PBEsol+U single point, 2 runs (52 atoms, 6 k-points, spin-polarised): 35 to 40 s each on 4 vCPUs (Intel Xeon).", "PBEsol+U search for the lowest filling of the orbitals (52 atoms, 6 k-points, spin-polarised, light settings): 44 s on 4 vCPUs (Intel Xeon).", "r²SCAN+U single point with independent-particle optics (52 atoms, 144 k-points, 36-point k-mesh for the optics, 357 bands, k·p interpolation between the k-points, spin-polarised): 6.1 min on 16 vCPUs (Intel Xeon).", "r²SCAN+U single point with independent-particle optics (52 atoms, 144 k-points, 1 k-point for the optics, 98 empty bands, spin-polarised): 6.7 min on 16 vCPUs (AMD EPYC).", "Together these used 6.1 vCPU-hours."]}}